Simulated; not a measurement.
{"material": "amorphous SiO₂/largely crystalline HfO₂ with an oxide layer of 50% Ge and 50% Ra", "family": "dipole layers between amorphous silica and largely crystalline hafnia", "design": {"dopant": "Ra", "codopant": "Ge", "share": 50}, "added_cations_1e14_per_cm2": {"Ge": 3.63, "Ra": 3.63}, "method": "Learned potentials made this structure. NEP89 quenched the two films, and PET-MAD relaxed them, and then, with every mass set to 25 u, melted the middle of the stack at 5000 K, held it at 3200 K for 4.5 ps, cooled it to 1400 K in 9 ps and then to 100 K, and relaxed it. r²SCAN at 500 eV (PAW, Γ point, dipole correction) then relaxed it for up to 12 steps, towards 0.12 eV/Å. Atoms tagged 0 stayed where the potentials put them, and those tagged 2 moved as one body. The undoped stacks' and crystalline oxides' values were calculated beforehand in the DFT code, with the same PAW files. A threshold shift is the vacuum step of a blank, which is the same stack with a layer of HfO₂, less this stack's.", "check_against_measurements": "This method missed its check: for six elements, differences between mean shifts were 0.32 V off, where 0.25 was allowed and predicting no change gives 0.44. That supports a large change's direction, and not its size. The other quantities are unchecked. No measured shift was compared for Ge. No measured shift was compared for Ra.", "limits": "There is no silicon channel, gate metal or fixed charge, and the layer was put at the interface by hand. The potentials have no explicit long-range electrostatics. PET-MAD's energies favour large dipoles more than r²SCAN's do, so it probably exaggerates differences between layers. The slab's free faces can set its gap. The melt's height is fixed by an assumed volume for each oxide, which the added thickness mostly repeats.", "note": "This is one small glass. Its step scatters from glass to glass by 0.6 to 1.2 V, depending on the layer, so only the mean of many is a prediction. A state's shares are as the DFT code divides it among the atoms, and another division would give other shares.", "zero_of_the_shifts": "The blank only adds HfO₂ to HfO₂, which should shift nothing, yet its vacuum step lies 0.26 ± 0.05 V from that of the stack with no layer, for an unknown cause. So the zero of these shifts is unsure by about that much, and those from the blank were mostly more negative than the measured ones.", "threshold_shift_of_all_cells_V": {"mean": -0.895, "standard_error": 0.082, "cells": 118, "mean_from_the_stack_with_no_layer": -0.644}, "left_out_of_the_mean_because": "the gap was under 0.2 eV", "r2SCAN": {"vacuum_step_hafnia_less_silica_eV": 1.224, "slab_gap_eV": 0.062, "highest_filled_state_shares": {"O": 0.93, "Si": 0.0, "Hf": 0.04, "Ge": 0.02, "Ra": 0.0}, "lowest_empty_state_shares": {"O": 0.64, "Si": 0.03, "Hf": 0.01, "Ge": 0.32, "Ra": 0.01}, "threshold_shift_V": -2.647, "largest_force_left_eV_per_angstrom": 0.359, "dopants": {"Ge": {"effective_coordination_number": 3.68, "oxygen_bond_angstrom": 1.757, "share_of_its_oxygens_on_Si": 0.46, "share_of_its_oxygens_on_Hf": 0.31}, "Ra": {"effective_coordination_number": 5.15, "oxygen_bond_angstrom": 2.734, "share_of_its_oxygens_on_Si": 0.25, "share_of_its_oxygens_on_Hf": 0.69}}, "Si_O_Si_bridges": 44, "oxygens_on_one_Si": 8, "O_O_bonds": 0}, "structure_from_the_learned_potentials": {"cell_angstrom": [10.5, 10.5, 30.0], "elements": "O O Si O O O O O O Si Si O Si Si Si O O O Si O O O Si O O O Si Si O O Si O O O Si O Si O O Si O O O O O Si O Si O Si Si O O Si Si Si O O O O O Si O O O O Si Si O O O O Hf Hf O Hf O O Hf O Hf O O Hf Hf O Hf O Hf O O O O O O Hf O O O O O Hf O Hf O O Hf Hf O O Hf O O O O O O O O O Hf O O O O Hf O O Hf Hf Hf O O Hf O Hf Hf O O O O O Hf O O O Ge Ra Ge O O Ra O O O O Ra Ge Ge O Ra O O O", "tags": "10000100011111010100010000011110100100011101110110011100100100010010101011121212111122212122221111112211112121212221212212112212111122222222112211111111111111111111", "positions_angstrom": [[5.502, 4.427, 10.486], [2.27, 1.735, 8.679], [4.449, 5.534, 6.481], [8.019, 7.15, 5.489], [8.524, 3.012, 6.713], [10.429, 5.126, 10.755], [5.318, 6.712, 5.74], [0.569, 9.319, 8.929], [6.514, 10.289, 7.979], [2.98, 0.772, 9.833], [2.231, 8.067, 11.985], [5.763, 8.79, 9.996], [0.813, 1.281, 11.988], [1.905, 2.992, 14.4], [6.81, 8.898, 8.796], [8.228, 2.951, 18.871], [5.598, 1.404, 6.116], [8.322, 9.077, 9.404], [6.651, 0.181, 6.381], [6.735, 7.722, 7.686], [9.37, 0.597, 8.132], [4.776, 5.739, 18.868], [8.494, 4.187, 7.826], [1.124, 5.967, 8.604], [9.398, 8.479, 7.18], [2.342, 7.92, 7.458], [1.857, 1.486, 7.091], [9.828, 3.626, 10.492], [4.477, 0.688, 10.513], [2.549, 5.117, 10.865], [7.86, 2.678, 12.741], [7.057, 4.287, 8.526], [4.616, 5.238, 12.712], [2.818, 5.676, 6.387], [5.484, 4.293, 8.871], [2.6, 6.755, 12.922], [4.62, 2.615, 6.614], [8.17, 0.663, 5.944], [8.886, 5.684, 7.41], [4.839, 9.648, 11.032], [2.995, 3.294, 20.735], [7.098, 6.015, 12.207], [1.88, 10.378, 6.859], [3.585, 8.703, 11.418], [0.361, 2.527, 11.037], [1.25, 5.911, 10.22], [4.791, 5.529, 8.076], [3.044, 5.272, 12.418], [5.613, 9.787, 12.419], [1.972, 9.331, 8.092], [1.638, 6.504, 7.138], [8.511, 3.386, 11.403], [1.392, 1.793, 13.422], [6.026, 4.841, 12.003], [9.27, 1.555, 6.809], [6.573, 7.714, 6.067], [1.383, 7.434, 10.739], [0.367, 1.914, 6.532], [4.869, 4.063, 5.881], [6.611, 10.436, 14.69], [4.868, 2.918, 8.215], [9.285, 6.987, 6.527], [3.149, 9.836, 9.084], [6.512, 3.578, 12.925], [9.59, 3.572, 8.854], [6.321, 9.27, 5.594], [6.971, 10.284, 13.144], [9.541, 9.507, 8.436], [2.029, 0.683, 11.113], [3.066, 2.214, 6.294], [2.355, 4.227, 13.411], [0.346, 6.641, 6.136], [4.72, 4.418, 20.387], [8.224, 4.314, 20.413], [10.042, 0.623, 20.799], [3.012, 0.848, 22.974], [8.334, 0.455, 18.881], [8.262, 9.939, 22.495], [4.731, 9.664, 20.336], [6.511, 7.534, 24.509], [10.03, 1.877, 19.066], [6.354, 1.45, 17.07], [9.998, 5.849, 20.838], [6.487, 1.808, 18.976], [10.012, 6.095, 22.985], [3.008, 4.721, 24.459], [8.266, 3.43, 24.082], [6.471, 0.572, 20.741], [4.764, 8.682, 24.079], [2.99, 8.579, 20.471], [1.264, 7.211, 22.693], [4.761, 1.966, 22.689], [4.763, 7.213, 22.691], [3.01, 9.971, 24.442], [1.442, 9.018, 12.985], [8.24, 9.658, 20.396], [1.192, 8.305, 18.709], [8.457, 4.406, 16.035], [9.73, 1.852, 16.823], [9.695, 6.861, 17.018], [10.011, 7.533, 24.508], [3.012, 6.094, 22.985], [2.972, 0.588, 20.887], [1.261, 4.464, 20.368], [4.504, 0.496, 18.825], [10.019, 3.308, 20.583], [6.511, 6.098, 22.982], [2.943, 1.865, 19.308], [10.016, 2.281, 24.502], [0.632, 3.696, 15.191], [8.262, 8.685, 24.08], [4.824, 8.279, 18.739], [8.267, 4.69, 22.502], [1.266, 1.965, 22.683], [1.258, 9.937, 22.495], [6.434, 3.318, 20.565], [6.514, 9.977, 24.451], [4.61, 3.047, 18.733], [4.768, 9.938, 22.496], [10.017, 4.723, 24.46], [1.255, 9.697, 20.315], [3.012, 2.278, 24.509], [6.545, 5.849, 20.806], [1.23, 5.804, 18.881], [4.758, 4.687, 22.503], [4.762, 3.43, 24.084], [6.475, 8.555, 20.638], [6.513, 4.724, 24.453], [2.978, 7.077, 18.926], [6.434, 7.112, 19.162], [10.083, 7.116, 19.179], [3.013, 5.839, 20.784], [8.261, 7.214, 22.691], [10.014, 0.846, 22.976], [6.512, 2.284, 24.505], [1.262, 8.681, 24.08], [6.512, 0.848, 22.977], [3.015, 7.531, 24.511], [10.012, 9.975, 24.45], [8.264, 1.965, 22.689], [10.024, 8.581, 20.618], [1.303, 3.055, 18.816], [1.265, 3.43, 24.081], [1.262, 4.686, 22.5], [9.835, 7.4, 12.791], [8.225, 8.202, 18.859], [10.05, 9.176, 13.176], [4.421, 0.32, 16.016], [8.315, 5.811, 17.047], [6.737, 6.524, 16.989], [3.089, 6.792, 16.939], [4.643, 4.773, 16.365], [7.401, 1.177, 12.413], [10.193, 9.284, 14.894], [8.125, 9.154, 12.879], [10.133, 0.211, 12.206], [1.121, 7.067, 15.329], [8.379, 7.268, 11.633], [9.536, 3.061, 15.613], [3.101, 2.58, 15.373], [8.396, 9.954, 16.481], [1.306, 0.565, 18.821], [8.347, 5.615, 18.836], [8.818, 2.611, 14.055]]}, "structure_after_r2SCAN": {"cell_angstrom": [10.5, 10.5, 30.0], "elements": "O O Si O O O O O O Si Si O Si Si Si O O O Si O O O Si O O O Si Si O O Si O O O Si O Si O O Si O O O O O Si O Si O Si Si O O Si Si Si O O O O O Si O O O O Si Si O O O O Hf Hf O Hf O O Hf O Hf O O Hf Hf O Hf O Hf O O O O O O Hf O O O O O Hf O Hf O O Hf Hf O O Hf O O O O O O O O O Hf O O O O Hf O O Hf Hf Hf O O Hf O Hf Hf O O O O O Hf O O O Ge Ra Ge O O Ra O O O O Ra Ge Ge O Ra O O O", "tags": "10000100011111010100010000011110100100011101110110011100100100010010101011121212111122212122221111112211112121212221212212112212111122222222112211111111111111111111", "positions_angstrom": [[5.445, 4.499, 10.456], [2.27, 1.735, 8.679], [4.449, 5.534, 6.481], [8.019, 7.15, 5.489], [8.524, 3.012, 6.713], [10.336, 5.232, 10.731], [5.318, 6.712, 5.74], [0.569, 9.319, 8.929], [6.514, 10.289, 7.979], [2.971, 0.789, 9.825], [2.246, 8.069, 11.907], [5.855, 8.855, 10.09], [0.776, 1.426, 11.914], [1.684, 3.11, 14.42], [6.81, 8.898, 8.796], [7.696, 3.536, 18.695], [5.598, 1.404, 6.116], [8.337, 9.002, 9.427], [6.651, 0.181, 6.381], [6.735, 7.722, 7.686], [9.37, 0.597, 8.132], [4.237, 6.317, 18.71], [8.494, 4.187, 7.826], [1.124, 5.967, 8.604], [9.398, 8.479, 7.18], [2.342, 7.92, 7.458], [1.857, 1.486, 7.091], [9.783, 3.716, 10.477], [4.483, 0.714, 10.444], [2.462, 5.11, 10.903], [7.729, 2.858, 12.694], [7.057, 4.287, 8.526], [4.559, 5.547, 12.591], [2.818, 5.676, 6.387], [5.484, 4.293, 8.871], [2.407, 6.794, 12.926], [4.62, 2.615, 6.614], [8.17, 0.663, 5.944], [8.886, 5.684, 7.41], [4.801, 9.702, 11.045], [2.413, 3.848, 20.57], [7.007, 6.332, 11.915], [1.88, 10.378, 6.859], [3.639, 8.622, 11.348], [0.379, 2.659, 10.951], [1.209, 5.93, 10.218], [4.791, 5.529, 8.076], [2.967, 5.342, 12.448], [5.36, 9.991, 12.507], [1.972, 9.331, 8.092], [1.638, 6.504, 7.138], [8.45, 3.435, 11.334], [1.186, 1.938, 13.384], [5.934, 5.084, 11.904], [9.27, 1.555, 6.809], [6.573, 7.714, 6.067], [1.415, 7.468, 10.647], [0.367, 1.914, 6.532], [4.869, 4.063, 5.881], [6.517, 10.656, 14.767], [4.868, 2.918, 8.215], [9.285, 6.987, 6.527], [3.149, 9.836, 9.084], [6.484, 3.901, 12.848], [9.59, 3.572, 8.854], [6.321, 9.27, 5.594], [6.709, 10.52, 13.224], [9.541, 9.507, 8.436], [2.048, 0.802, 11.125], [3.066, 2.214, 6.294], [2.468, 4.236, 13.473], [0.346, 6.641, 6.136], [4.15, 4.99, 20.228], [7.676, 4.89, 20.254], [9.436, 1.172, 20.621], [2.436, 1.415, 22.801], [7.686, 1.018, 18.693], [7.686, 10.507, 22.322], [4.185, 10.233, 20.181], [5.935, 8.102, 24.335], [9.47, 2.45, 18.967], [5.676, 2.37, 16.902], [9.444, 6.408, 20.663], [5.967, 2.387, 18.864], [9.436, 6.663, 22.812], [2.432, 5.289, 24.286], [7.69, 3.998, 23.908], [5.911, 1.12, 20.605], [4.188, 9.25, 23.906], [2.46, 9.135, 20.268], [0.688, 7.779, 22.52], [4.185, 2.534, 22.515], [4.187, 7.781, 22.517], [2.434, 10.539, 24.269], [1.474, 9.17, 12.743], [7.65, 10.217, 20.233], [0.633, 8.87, 18.548], [8.384, 5.062, 15.734], [9.35, 2.381, 16.753], [9.151, 7.522, 16.845], [9.435, 8.101, 24.335], [2.436, 6.662, 22.812], [2.41, 1.142, 20.695], [0.7, 5.034, 20.203], [4.027, 1.098, 18.684], [9.461, 3.873, 20.452], [5.935, 6.665, 22.809], [2.373, 2.434, 19.138], [9.44, 2.848, 24.329], [0.398, 3.996, 14.955], [7.686, 9.253, 23.907], [4.315, 8.897, 18.492], [7.691, 5.257, 22.329], [0.69, 2.533, 22.51], [0.682, 10.504, 22.322], [5.881, 3.869, 20.375], [5.938, 10.545, 24.278], [4.018, 3.631, 18.624], [4.192, 10.506, 22.323], [9.441, 5.291, 24.286], [0.7, 10.244, 20.162], [2.436, 2.845, 24.335], [6.017, 6.401, 20.602], [0.673, 6.358, 18.661], [4.182, 5.255, 22.33], [4.186, 3.998, 23.91], [5.894, 9.086, 20.458], [5.937, 5.292, 24.28], [2.436, 7.63, 18.761], [5.868, 7.665, 18.961], [9.531, 7.678, 19.041], [2.437, 6.391, 20.593], [7.685, 7.782, 22.518], [9.438, 1.414, 22.802], [5.936, 2.851, 24.331], [0.686, 9.248, 23.906], [5.936, 1.416, 22.803], [2.439, 8.099, 24.338], [9.436, 10.543, 24.277], [7.688, 2.533, 22.515], [9.453, 9.148, 20.449], [0.725, 3.623, 18.664], [0.689, 3.997, 23.908], [0.686, 5.253, 22.327], [9.672, 7.764, 12.242], [7.663, 8.746, 18.697], [10.208, 9.369, 12.976], [4.135, 0.348, 16.163], [7.866, 6.347, 16.864], [6.245, 6.919, 16.751], [2.634, 7.386, 16.795], [4.374, 4.89, 16.319], [7.192, 1.359, 12.427], [10.079, 9.349, 14.641], [7.762, 9.275, 12.836], [10.057, 0.346, 12.001], [0.692, 6.896, 15.38], [7.964, 7.813, 11.848], [9.262, 3.54, 15.522], [2.666, 2.608, 15.533], [8.491, 10.244, 16.482], [0.717, 1.119, 18.679], [7.892, 6.141, 18.632], [8.639, 2.856, 14.006]]}, "run_times": ["melt and quench of 2 cells with the learned potential PET-MAD, 64 runs (164 atoms): 2,034 to 4,594 s each on 4 vCPUs (AMD EPYC, Intel Xeon).", "r²SCAN relaxation, 128 runs (164 atoms): 271 to 3,019 s each on 16 vCPUs (AMD EPYC, Intel Xeon).", "HSE06 single point, 4 runs (164 atoms): 438 to 837 s each on 16 vCPUs (AMD EPYC, Intel Xeon)."]}